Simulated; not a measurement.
{"formula": "RbBiF6", "space_group": "R-3", "property": "Bader charges", "method": {"name": "r²SCAN, with Bader's analysis of the density", "program": "our DFT code", "known_error": "In our tests on over 100 crystals, our DFT code's and VASP's mean charges of an element differed by 0.01 e in the median, and by about 0.3 e at most, in perchlorates, where our DFT code's match a calculation with all the electrons."}, "notes": ["A Bader charge is not an oxidation state: in a salt it's usually smaller, and in an alloy it also counts how the atoms share the space.", "Our own script averages the atoms' charges, and gives any maximum of the density on a bond between two like atoms of a non-metal or metalloid to those atoms.", "The values leave out spin–orbit coupling.", "The remaining notes are on the crystal's structure and ground state.", "The gap of a halide in r²SCAN is typically 25 to 35% too narrow, by our tests."], "values": {"mean_charges_e": {"Rb": 0.94, "Bi": 3.01, "F": -0.66}, "mean_basin_volumes_Å3": {"Rb": 25.6, "Bi": 11.6, "F": 16.1}}, "structure": {"cell": {"a": 7.713, "c": 7.796}, "sites": [["Rb", "3a", 0, 0, 0], ["Bi", "3b", 0, 0, 0.5], ["F", "18f", 0.0551, 0.2301, 0.6543]], "relaxed_in": "r²SCAN", "starting_structure": "a calculated one from the Materials Project"}, "ground_state": {"method": "r²SCAN", "program": "our DFT code", "energy_above_hull_meV_per_atom": 0, "magnetic_order": "none"}, "run_times": {"this_property": ["Our DFT code, r²SCAN single point with Bader charges (8 atoms, 275 k-points): 7 s on 4 vCPUs (AMD EPYC)."]}}